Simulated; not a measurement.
{"formula": "YGe", "space_group": "Cmcm", "property": "core-level binding energy in X-ray photoemission", "of": {"line": "Ge 3d5/2"}, "method": {"name": "HSE06 without the valence electrons' spin–orbit coupling, with a core electron lifted to the Fermi level on one atom in a supercell of 48 atoms, and the valence electrons relaxed (ΔSCF)", "program": "dft", "known_error": "In our tests without moments, this calculation in HSE06 put 15 measured lines of elements past Ti too low by 0.4 to 2.8 eV, so only differences between one element's crystals should be set against measurements."}, "notes": ["The energies are the calculation's own, with no measured line to set their scale. In the supercell, the DFT code's search for a lower state of the electrons was off. Satellites, vibrations and surfaces are left out."], "values": {"binding_energy_from_the_fermi_level_eV": 28.45, "counted_from": "the Fermi level"}, "structure": {"cell": {"a": 4.286, "b": 10.729, "c": 3.955}, "sites": [["Y", "4c", 0, 0.1384, 0.25], ["Ge", "4c", 0, 0.4152, 0.25]], "relaxed_in": "r²SCAN", "starting_structure": "a calculated one from the Materials Project"}, "ground_state": {"method": "r²SCAN", "program": "dft", "energy_above_hull_meV_per_atom": 0, "magnetic_order": "none"}, "notes_on_the_results": {"notes": ["The same calculation in plain r²SCAN gives 29.23 eV. Part of that difference is the core's own, and alike in all of the element's crystals."]}, "run_times": {"this_property": ["HSE06 single point (4 atoms, 324 k-points): 54 s on 16 vCPUs (AMD EPYC).", "HSE06 ΔSCF core-level binding energy from a ground state and a spin-polarised core-hole run (48 atoms, 3×3×3 k-mesh): 73 min on 32 vCPUs (Intel Xeon).", "r²SCAN single point (4 atoms, 324 k-points): 5 s on 4 vCPUs (AMD EPYC).", "r²SCAN ΔSCF core-level binding energy from a ground state and a spin-polarised core-hole run (48 atoms, 3×3×3 k-mesh): 3.1 min on 16 vCPUs (AMD EPYC).", "Together these used 40 vCPU-hours."]}}